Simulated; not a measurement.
{"formula": "Sc4CSeS2", "space_group": "P2/m", "property": "orbital make-up of the electronic states", "method": {"name": "r²SCAN, with Löwdin's projections of the states", "program": "our DFT code", "known_error": "In our tests on 61 crystals, our DFT code and VASP agreed within 0.05 eV on a centre and 1 point on a share nine times in ten, but another choice of orbitals often changes a share by 10 to 60% of itself, and typically moves a centre by 0.1 eV, or by 0.3 for an early metal's d and 0.7 for a metal's p."}, "notes": ["Our DFT code projects the states on free atoms' orbitals, made orthogonal by Löwdin's method, and our own script averages over energy, so counts and shares are approximate.", "A shell's centre is the mean energy of the middle 80% of its filled states, over all its element's atoms, and its marks are the means around their 10% and 90% points. Its count includes its share of the bonds, so a formally empty shell has one too.", "Energies are from the Fermi level, and states are counted down to −17 eV. A shell may have gaps between its marks, so its centre is a mean and needn't be a level. Weight in a distant band can pull a mark far out, and the centre too.", "Densities of states are of both spins, and are converged to about 5%, except beside narrow peaks and in dips. Those at the Fermi level are averaged over about 0.1 eV, so beside a steep edge they take in its tail.", "The rest of the states lies in shells that aren't named, such as most elements' outer s, or in no orbital, as between the atoms. Most metals' empty p shells aren't projected on, so their neighbours' counts and shares take in part of that weight.", "The d shell of Sc is wide enough to take in part of the neighbours' states, so its weight in the filled states and at the Fermi level can be too high.", "These states are calculated without spin–orbit coupling, which would split Se 4p."], "values": {"filled_shells": {"Sc 3d": {"electrons_per_atom": 1.8, "centre_eV": -3.44, "lower_mark_eV": null, "upper_mark_eV": -0.3}, "C 2p": {"electrons_per_atom": 3.5, "centre_eV": -2.61, "lower_mark_eV": -3.7, "upper_mark_eV": -2.1}, "Se 4p": {"electrons_per_atom": 4.7, "centre_eV": -5.01, "lower_mark_eV": -6.4, "upper_mark_eV": -3.4}, "S 3p": {"electrons_per_atom": 4.8, "centre_eV": -4.89, "lower_mark_eV": -6.4, "upper_mark_eV": -3.1}}, "states_at_the_fermi_level_per_eV_per_atom": 0.33, "mean_states_per_eV_per_atom_in_ranges_from_the_fermi_level": {"−1.5 to 0 eV": 0.17, "−0.3 to 0 eV": 0.35, "0 to 0.3 eV": 0.29, "0 to 1.5 eV": 0.53}, "shares_at_the_fermi_level_percent": {"Sc 3d": 86, "S 3p": 4, "Se 4p": 2, "C 2p": 2, "the rest": 6}, "states_at_the_fermi_level_per_eV_per_atom_of_its_element": {"Sc 3d": 0.56, "C 2p": 0.057, "Se 4p": 0.059, "S 3p": 0.056}}, "structure": {"cell": {"a": 6.296, "b": 3.594, "c": 6.432, "beta": 109.01}, "sites": [["Sc", "2m", 0.2344, 0, 0.7867], ["Sc", "2n", 0.2179, 0.5, 0.2111], ["C", "1a", 0, 0, 0], ["Se", "1f", 0, 0.5, 0.5], ["S", "1e", 0.5, 0.5, 0], ["S", "1g", 0.5, 0, 0.5]], "relaxed_in": "r²SCAN", "starting_structure": "a calculated one from the Alexandria database"}, "ground_state": {"method": "r²SCAN", "program": "our DFT code", "energy_above_hull_meV_per_atom": 50, "magnetic_order": "none"}, "notes_on_the_results": {"notes": ["Part of Sc 3d lies far down, among the s bands, which pull its lower mark down to −9.3 eV, so that isn't given as a value.", "Within 1.5 eV of the Fermi level the density of states, per eV and atom and averaged over about 0.1 eV, is highest (0.94) at the upper end of that range. Within 1.5 eV of the Fermi level it is lowest (0.009) at −1.45 eV."]}, "run_times": {"this_property": ["Our DFT code, r²SCAN single point with density of states (8 atoms, 360 k-points, 2,178-point k-mesh for the density of states): 42 s on 16 vCPUs (Intel Xeon)."]}}